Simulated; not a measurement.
{"material": "amorphous SiO₂/largely crystalline HfO₂ with an oxide layer of 75% Eu and 25% Pr", "family": "dipole layers between amorphous silica and largely crystalline hafnia", "design": {"dopant": "Eu", "codopant": "Pr", "share": 25}, "added_cations_1e14_per_cm2": {"Eu": 5.44, "Pr": 1.81}, "method": "Learned potentials made this structure. NEP89 quenched the two films, and PET-MAD relaxed them, and then, with every mass set to 25 u, melted the middle of the stack at 5000 K, held it at 3200 K for 4.5 ps, cooled it to 1400 K in 9 ps and then to 100 K, and relaxed it. r²SCAN in VASP at 420 eV (PAW, Γ point, dipole correction) then relaxed it for up to 12 steps, towards 0.12 eV/Å. Atoms tagged 0 stayed where the potentials put them, and those tagged 2 moved as one body. A threshold shift is the vacuum step of a blank, which is the same stack with a layer of HfO₂, less this stack's. The learned potential is poor for open 4f shells, so it melted Y in place of Eu, and only the DFT relaxation tells the two apart. There Eu is trivalent, with its 4f electrons held in the core, so their levels are left out of the gap. The learned potential is poor for open 4f shells, so it melted La in place of Pr, and only the DFT relaxation tells the two apart. There Pr is trivalent, with its 4f electrons held in the core, so their levels are left out of the gap. Our DFT code has no PAW file of Eu, Gd or Yb with 4f in the core, so VASP calculated these cells. The undoped ones are our DFT code's.", "check_against_measurements": "This method missed its check: for six elements, differences between mean shifts were 0.32 V off, where 0.25 was allowed and predicting no change gives 0.44. That supports a large change's direction, and not its size. The other quantities are unchecked. No measured shift was compared for Eu. No measured shift was compared for Pr.", "limits": "There is no silicon channel, gate metal or fixed charge, and the layer was put at the interface by hand. The potentials have no explicit long-range electrostatics. PET-MAD's energies favour large dipoles more than r²SCAN's do, so it probably exaggerates differences between layers. The slab's free faces can set its gap. The melt's height is fixed by an assumed volume for each oxide, which the added thickness mostly repeats.", "note": "This is one small glass. Its step scatters from glass to glass by 0.6 to 1.2 V, depending on the layer, so only the mean of many is a prediction. A state's shares are of its weight inside VASP's PAW spheres, and another division would give other shares.", "caution": "Some of these results are doubtful; see the notes after them.", "zero_of_the_shifts": "The blank only adds HfO₂ to HfO₂, which should shift nothing, yet its vacuum step lies 0.26 ± 0.05 V from that of the stack with no layer, for an unknown cause. So the zero of these shifts is unsure by about that much, and those from the blank were mostly more negative than the measured ones.", "threshold_shift_of_all_cells_V": {"mean": -0.383, "standard_error": 0.066, "cells": 128, "mean_from_the_stack_with_no_layer": -0.118}, "r2SCAN": {"vacuum_step_hafnia_less_silica_eV": -1.528, "slab_gap_eV": 4.06, "highest_filled_state_shares": {"O": 0.94, "Si": 0.0, "Hf": 0.06, "Eu": 0.0, "Pr": 0.0}, "lowest_empty_state_shares": {"O": 0.2, "Si": 0.0, "Hf": 0.78, "Eu": 0.01, "Pr": 0.0}, "threshold_shift_V": 0.512, "largest_force_left_eV_per_angstrom": 0.093, "dopants": {"Eu": {"effective_coordination_number": 5.71, "oxygen_bond_angstrom": 2.338, "share_of_its_oxygens_on_Si": 0.41, "share_of_its_oxygens_on_Hf": 0.63}, "Pr": {"effective_coordination_number": 3.93, "oxygen_bond_angstrom": 2.28, "share_of_its_oxygens_on_Si": 0.88, "share_of_its_oxygens_on_Hf": 0.25}}, "Si_O_Si_bridges": 41, "oxygens_on_one_Si": 14, "O_O_bonds": 0}, "structure_from_the_learned_potentials": {"cell_angstrom": [10.5, 10.5, 30.0], "elements": "O Si O O O Si Si Si Si O O Si O O O O Si O O O O O O Si O Si O O O O O Si O O O O Si O O Si O O Si O Si Si O O O Si Si Si Si O Si Si O Si O O O Si Si O O O O O O O O O O Hf O O O Hf Hf Hf O O O Hf O O O O Hf Hf Hf Hf O Hf Hf O O O O O Hf Hf O O O Hf Hf Hf O O O O O O O Hf O O O O O O O Hf O O Hf Hf Hf O O Hf O O O O Hf O O O O O O Hf O O Eu O O Eu Eu O Pr O O Eu O Eu O O Pr O O Eu", "tags": "10011101111111000001100011010111011110101011100001010001110100000111000122221112212121111111212211222121222122221112111221121212211122112211221211111111111111111111", "positions_angstrom": [[5.229, 9.239, 12.965], [4.524, 10.298, 6.13], [1.972, 4.996, 6.676], [3.14, 0.135, 9.938], [2.096, 5.423, 10.827], [6.017, 3.31, 15.191], [3.104, 3.962, 7.247], [1.763, 9.08, 15.822], [6.071, 9.297, 11.576], [1.163, 8.044, 10.643], [0.195, 9.577, 15.963], [9.724, 7.042, 12.411], [4.699, 3.767, 16.025], [7.277, 2.581, 10.344], [4.598, 0.019, 7.769], [3.506, 0.895, 5.467], [0.924, 6.164, 7.142], [7.426, 4.479, 6.524], [9.435, 8.549, 8.84], [2.577, 9.485, 14.482], [5.332, 9.287, 10.109], [1.912, 10.171, 7.072], [0.801, 6.593, 8.711], [9.848, 1.529, 6.475], [0.72, 6.494, 12.717], [7.101, 6.372, 12.03], [3.828, 8.836, 5.906], [1.127, 0.976, 11.594], [4.62, 3.964, 6.58], [7.46, 4.008, 15.563], [4.401, 4.373, 11.331], [10.437, 7.557, 9.686], [3.237, 8.404, 8.425], [6.968, 0.229, 11.792], [5.759, 6.074, 12.939], [3.551, 5.202, 13.814], [2.669, 1.244, 11.044], [7.57, 10.186, 7.724], [5.607, 3.512, 13.588], [2.565, 8.672, 6.951], [9.146, 2.012, 11.941], [9.697, 3.078, 6.881], [8.001, 1.3, 11.031], [6.974, 7.925, 11.553], [4.776, 4.736, 12.864], [2.15, 1.126, 6.35], [9.974, 0.565, 7.788], [9.91, 5.659, 6.758], [6.497, 2.114, 7.111], [3.103, 4.275, 10.31], [7.138, 0.727, 6.54], [0.157, 1.748, 12.626], [8.919, 4.444, 7.23], [8.658, 4.427, 8.848], [4.135, 9.626, 9.053], [7.329, 4.112, 9.757], [3.205, 7.47, 12.147], [1.873, 6.861, 11.571], [6.092, 4.233, 8.726], [3.63, 1.267, 12.338], [2.488, 2.455, 7.246], [8.942, 10.105, 8.606], [6.124, 3.7, 7.182], [1.508, 7.546, 6.468], [8.492, 1.073, 5.695], [7.131, 5.226, 10.898], [8.748, 0.305, 10.022], [9.461, 6.86, 10.783], [3.309, 4.565, 8.712], [6.03, 0.002, 5.595], [0.724, 1.404, 5.618], [2.589, 2.743, 10.389], [3.599, 2.72, 22.715], [5.349, 3.837, 22.996], [0.102, 5.247, 22.514], [5.342, 5.208, 24.465], [1.935, 3.185, 20.952], [6.8, 10.065, 20.278], [6.906, 6.602, 20.702], [7.102, 1.254, 24.105], [7.099, 10.497, 22.524], [3.638, 8.009, 18.774], [1.848, 10.458, 24.477], [7.008, 2.919, 20.186], [7.096, 7.971, 22.706], [2.585, 0.473, 19.906], [10.342, 4.85, 18.341], [0.676, 7.775, 18.327], [1.987, 9.285, 19.075], [0.682, 6.156, 17.028], [0.478, 1.013, 17.122], [1.499, 3.892, 19.092], [3.587, 5.248, 22.514], [9.843, 1.046, 20.416], [8.852, 3.836, 22.999], [8.845, 5.21, 24.466], [6.034, 6.291, 17.458], [5.527, 8.644, 20.944], [8.854, 10.458, 24.476], [5.349, 10.459, 24.479], [5.346, 9.089, 23.006], [5.333, 8.181, 17.654], [3.596, 10.496, 22.522], [2.418, 5.584, 19.806], [0.101, 2.721, 22.716], [3.592, 6.499, 24.1], [1.849, 3.838, 23.002], [3.648, 1.992, 20.572], [0.1, 10.498, 22.518], [0.095, 7.972, 22.709], [5.353, 2.401, 24.525], [1.841, 7.651, 24.529], [8.787, 9.749, 20.887], [5.659, 1.224, 20.449], [5.259, 3.633, 20.92], [3.6, 1.251, 24.105], [0.24, 4.827, 15.508], [8.896, 2.772, 20.978], [7.743, 7.85, 19.343], [1.852, 2.4, 24.533], [5.347, 7.648, 24.527], [1.624, 2.103, 16.019], [5.17, 6.164, 20.04], [7.094, 6.501, 24.095], [10.49, 10.157, 18.822], [7.092, 5.247, 22.51], [3.416, 6.952, 20.662], [8.847, 9.089, 23.002], [0.101, 1.25, 24.106], [2.003, 8.429, 20.895], [9.184, 6.889, 16.908], [9.25, 8.521, 18.108], [7.103, 2.722, 22.712], [8.842, 7.651, 24.526], [8.432, 6.165, 12.968], [7.66, 5.007, 19.853], [1.845, 9.089, 23.003], [3.594, 7.972, 22.715], [10.082, 1.006, 13.963], [4.934, 8.63, 15.84], [1.846, 5.209, 24.476], [8.85, 2.401, 24.532], [0.389, 2.106, 18.881], [0.095, 6.503, 24.099], [1.963, 7.453, 15.851], [9.56, 8.508, 13.015], [2.253, 3.958, 15.148], [6.613, 3.223, 18.223], [8.175, 9.615, 16.858], [9.511, 3.212, 14.818], [7.194, 1.112, 17.306], [0.707, 3.127, 13.287], [8.781, 9.787, 14.564], [8.053, 1.115, 19.354], [9.216, 1.72, 16.464], [4.564, 4.62, 18.105], [6.231, 1.669, 15.35], [3.876, 7.543, 14.115], [2.361, 4.883, 17.247], [6.045, 9.925, 18.371], [4.32, 0.473, 14.231], [2.296, 9.977, 17.113], [3.388, 2.938, 18.838], [7.99, 5.14, 17.633]]}, "structure_after_r2SCAN": {"cell_angstrom": [10.5, 10.5, 30.0], "elements": "O Si O O O Si Si Si Si O O Si O O O O Si O O O O O O Si O Si O O O O O Si O O O O Si O O Si O O Si O Si Si O O O Si Si Si Si O Si Si O Si O O O Si Si O O O O O O O O O O Hf O O O Hf Hf Hf O O O Hf O O O O Hf Hf Hf Hf O Hf Hf O O O O O Hf Hf O O O Hf Hf Hf O O O O O O O Hf O O O O O O O Hf O O Hf Hf Hf O O Hf O O O O Hf O O O O O O Hf O O Eu O O Eu Eu O Pr O O Eu O Eu O O Pr O O Eu", "tags": "10011101111111000001100011010111011110101011100001010001110100000111000122221112212121111111212211222121222122221112111221121212211122112211221211111111111111111111", "positions_angstrom": [[5.212, 9.176, 12.932], [4.524, 10.298, 6.13], [1.972, 4.996, 6.676], [3.169, 0.129, 9.944], [2.041, 5.36, 10.811], [5.961, 3.062, 15.023], [3.104, 3.962, 7.247], [1.696, 8.838, 15.731], [6.062, 9.238, 11.551], [1.139, 8.019, 10.653], [0.129, 9.33, 15.862], [9.73, 6.977, 12.381], [4.622, 3.417, 15.867], [7.286, 2.547, 10.325], [4.598, 0.019, 7.769], [3.506, 0.895, 5.467], [0.924, 6.164, 7.142], [7.426, 4.479, 6.524], [9.435, 8.549, 8.84], [2.509, 9.275, 14.409], [5.338, 9.243, 10.084], [1.912, 10.171, 7.072], [0.801, 6.593, 8.711], [9.848, 1.529, 6.475], [0.733, 6.452, 12.71], [7.113, 6.316, 12.022], [3.828, 8.836, 5.906], [1.057, 0.895, 11.418], [4.62, 3.964, 6.58], [7.376, 3.753, 15.476], [4.41, 4.332, 11.246], [10.421, 7.542, 9.681], [3.237, 8.404, 8.425], [6.941, 0.169, 11.756], [5.772, 5.986, 12.919], [3.576, 5.058, 13.729], [2.626, 1.226, 11.013], [7.57, 10.186, 7.724], [5.649, 3.391, 13.43], [2.565, 8.672, 6.951], [9.081, 1.935, 12.01], [9.697, 3.078, 6.881], [7.967, 1.256, 11.031], [6.964, 7.864, 11.543], [4.807, 4.633, 12.778], [2.15, 1.126, 6.35], [9.974, 0.565, 7.788], [9.91, 5.659, 6.758], [6.497, 2.114, 7.111], [3.077, 4.244, 10.285], [7.138, 0.727, 6.54], [0.149, 1.597, 12.54], [8.919, 4.444, 7.23], [8.658, 4.427, 8.848], [4.135, 9.626, 9.053], [7.333, 4.079, 9.745], [3.239, 7.388, 12.044], [1.865, 6.813, 11.536], [6.092, 4.233, 8.726], [3.479, 1.283, 12.38], [2.488, 2.455, 7.246], [8.942, 10.105, 8.606], [6.124, 3.7, 7.182], [1.508, 7.546, 6.468], [8.492, 1.073, 5.695], [7.145, 5.163, 10.907], [8.755, 0.294, 10.026], [9.463, 6.784, 10.754], [3.309, 4.565, 8.712], [6.03, 0.002, 5.595], [0.724, 1.404, 5.618], [2.562, 2.716, 10.351], [3.586, 2.374, 22.556], [5.336, 3.49, 22.837], [0.089, 4.9, 22.355], [5.329, 4.861, 24.306], [1.91, 2.904, 20.806], [6.776, 9.801, 20.184], [6.892, 6.294, 20.566], [7.089, 0.907, 23.947], [7.086, 10.15, 22.365], [3.598, 7.768, 18.659], [1.835, 10.111, 24.319], [6.971, 2.63, 20.054], [7.083, 7.624, 22.548], [2.469, 0.187, 19.834], [10.331, 4.606, 18.251], [0.633, 7.508, 18.26], [1.922, 8.999, 18.974], [0.66, 5.91, 16.94], [0.435, 0.744, 17.011], [1.466, 3.601, 18.946], [3.574, 4.901, 22.356], [9.811, 0.766, 20.252], [8.839, 3.489, 22.84], [8.832, 4.864, 24.307], [5.945, 6.076, 17.257], [5.528, 8.336, 20.812], [8.841, 10.111, 24.317], [5.336, 10.112, 24.32], [5.333, 8.742, 22.847], [5.3, 7.947, 17.554], [3.583, 10.15, 22.363], [2.495, 5.256, 19.634], [0.088, 2.374, 22.558], [3.579, 6.152, 23.941], [1.836, 3.491, 22.844], [3.596, 1.683, 20.428], [0.088, 10.152, 22.359], [0.082, 7.626, 22.551], [5.34, 2.054, 24.366], [1.828, 7.304, 24.37], [8.763, 9.406, 20.71], [5.607, 0.934, 20.341], [5.22, 3.344, 20.766], [3.587, 0.905, 23.947], [0.16, 4.627, 15.422], [8.873, 2.496, 20.835], [7.717, 7.477, 19.181], [1.839, 2.054, 24.374], [5.334, 7.302, 24.369], [1.544, 1.855, 15.923], [5.159, 5.902, 19.887], [7.081, 6.154, 23.936], [10.439, 9.895, 18.701], [7.079, 4.9, 22.351], [3.409, 6.672, 20.501], [8.834, 8.742, 22.843], [0.088, 0.903, 23.947], [1.974, 8.104, 20.766], [9.198, 6.67, 16.796], [9.208, 8.254, 18.018], [7.09, 2.375, 22.553], [8.829, 7.304, 24.368], [8.442, 6.105, 12.959], [7.594, 4.691, 19.72], [1.832, 8.742, 22.844], [3.582, 7.625, 22.557], [10.174, 0.798, 13.87], [4.909, 8.566, 15.798], [1.833, 4.862, 24.317], [8.837, 2.055, 24.374], [0.314, 1.843, 18.753], [0.082, 6.156, 23.94], [1.931, 7.22, 15.79], [9.532, 8.456, 12.918], [2.204, 3.73, 14.964], [6.524, 2.916, 18.117], [8.098, 9.297, 16.768], [9.443, 2.977, 14.706], [7.071, 0.832, 17.174], [0.722, 2.969, 13.194], [8.757, 9.685, 14.505], [8.003, 0.836, 19.262], [9.15, 1.377, 16.328], [4.5, 4.341, 18.028], [6.196, 1.413, 15.108], [3.898, 7.365, 14.062], [2.296, 4.606, 17.134], [6.003, 9.643, 18.323], [4.199, 0.302, 14.203], [2.208, 9.735, 17.035], [3.305, 2.574, 18.684], [7.946, 4.928, 17.48]]}, "notes_on_the_results": {"known_limit": "Where our DFT code holds a lanthanide's 4f shell in the core, it uses pslibrary's PAW files with an added f projector. That projector was set by agreement with VASP, so a repeat in VASP isn't wholly independent. "}, "run_times": ["melt and quench of 2 cells with the learned potential PET-MAD, 64 runs (164 atoms): 2,054 to 5,279 s each on 4 vCPUs (AMD EPYC, Intel Xeon).", "r²SCAN relaxation in VASP, 128 runs (164 atoms): 1,186 to 5,922 s each on 16 vCPUs (AMD EPYC, Intel Xeon).", "HSE06 single point in VASP, 4 runs (164 atoms): 1,214 to 2,394 s each on 16 vCPUs (AMD EPYC)."]}